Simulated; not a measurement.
{"property": "how strain changes a hop's barrier", "host": "zinc-blende ZnSe", "formula": "ZnSe", "defect": "an interstitial Ru", "symbol": "Ru_i", "method": "Plane-wave PAW DFT, in a supercell of 256 sites with one k-point away from Γ, Gaussian smearing of 0.01 eV and no symmetry, at 0 K and without vibrations, dispersion or spin–orbit coupling. The starts are the lowest form and the highest saddle of the lowest path for long-range travel that a search with elastic bands had found in r²SCAN, without strain and with an older build. r²SCAN relaxed the atoms to 0.005 eV/Å without strain, and to 0.01 at each strain of the series. The saddle, to twice those forces, came from a minimum-mode search that tested its curvature and order once but not its ends, and was mostly followed by relaxations across that mode and our own Newton steps along it. HSE06 and PBEsol each moved the atoms again, without strain. Each method has its own lattice and elastic constants, and its cutoff's middle is 450 eV in r²SCAN, 390 eV in HSE06 and 390 eV in PBEsol. Each relaxed cell was searched for lower electronic states, with an open shell's net spin held. A strained one starts from the unstrained structure and magnetic order, so another form may come lower under strain. Dipoles come from the stress less the perfect supercell's, averaged over the defect's own symmetry.", "known_error": "This kind missed its check against measurements. The main methods missed five measured migration volumes, all small, by 93% of their mean size on average. Only one was in a host with a gap, germanium, where r²SCAN has the right sign but over twice the size. No saddle's anisotropy was checked. A migration volume can depend on the supercell's size, mostly in oxides and Ge. In r²SCAN a larger supercell changed 13 of 77 migration volumes by over 10% and 0.5 Å³, with a median of 19% among those. Ten of them were among the 32 in oxides, and two among the five in Ge.", "definitions": "Strain and stress are positive in tension. The conventional cell's a lies along x and its b in the plane of x and y, and tensors are listed as xx, yy, zz, yz, xz and xy. The elastic dipole is minus the formation energy's slope in the strain, with the atoms' chemical potentials fixed. The relaxation volume is that energy's slope in the pressure, where 1 Å³ is 6.24 meV/GPa. It's the crystal's change of volume at a fixed number of sites. An atom's listed neighbours are only its nearest, and may leave out bonds that are over about a tenth longer. The barrier is the saddle's energy over the lowest form's, which needn't lie beside it, and leaves out the defect's formation. The migration dipole is the saddle's less the mean over the lowest form's orientations, and a positive migration volume means that pressure raises the barrier. Under biaxial strain the crystal is a film on the named plane with a free face, and under uniaxial stress a bar along the named direction with free sides, both by linear elasticity. Slopes are for the printed orientation under each equivalent plane or direction. The series takes at each sign the one that lowers the energy most, as if the defect could turn, and does so for the form and the saddle separately, so it gives the easiest copy of this hop, which needn't be enough for long-range travel. The barrier's slopes hold only while a strain splits the lowest form's orientations by less than kT.", "notes": ["This charge needn't be the stable one at a given Fermi level."], "host_crystal": {"space_group": "F-43m", "a_b_c_Å": {"r²SCAN": [5.667, 5.667, 5.667], "HSE06": [5.701, 5.701, 5.701], "PBEsol": [5.634, 5.634, 5.634]}, "volume_per_atom_Å3": {"r²SCAN": 22.74, "HSE06": 23.16, "PBEsol": 22.35}, "bulk_modulus_GPa": {"r²SCAN": 65, "HSE06": 62, "PBEsol": 65}, "elastic_constants_in_r²SCAN_GPa": {"C11": 90, "C12": 53, "C44": 41}, "band_gap_eV": {"r²SCAN": 1.88, "HSE06": 2.34, "PBEsol": 1.24}, "gap_under_pressure_meV_per_GPa": {"r²SCAN": 65.6, "HSE06": 72.1, "PBEsol": 60.9}}, "lowest_form": {"charge": 0, "net_spin_μB": 2, "structure_in_r²SCAN": {"point_group_within_0.04_Å": "-43m", "in_words": "One Ru lies between the sites, with 4 Zn at 2.56 Å and 6 Se at 2.88 Å. The largest moments, in μB, are 1.62 on Ru.", "nearest_atoms_Å": ["Ru 0.00 0.00 0.00", "Zn -1.48 -1.48 1.48", "Zn 1.48 1.48 1.48", "Zn 1.48 -1.48 -1.48", "Zn -1.48 1.48 -1.48", "Se 0.00 0.00 2.88", "Se 0.00 0.00 -2.88", "Se 0.00 -2.88 0.00", "Se 2.88 0.00 0.00", "Se -2.88 0.00 0.00", "Se 0.00 2.88 0.00"]}, "Bader_charges_and_volumes_in_r²SCAN": "Ru +0.07 e and 18.6 Å³; the perfect host's Se -0.84 e and 30.9 Å³; the perfect host's Zn +0.84 e and 14.6 Å³", "elastic_dipole_eV": {"r²SCAN": [4.6, 4.6, 4.6, 0.0, 0.0, 0.0], "HSE06": [3.9, 3.9, 3.9, 0.0, 0.0, 0.0], "PBEsol": [3.8, 3.8, 3.8, 0.0, 0.0, 0.0]}, "relaxation_volume_Å3": {"r²SCAN": 11.4, "HSE06": 10.1, "PBEsol": 9.3}}, "saddle": {"charge": 0, "net_spin_μB": 2, "structure_in_r²SCAN": {"point_group_within_0.04_Å": "m", "in_words": "One Ru lies between the sites, with 1 Zn at 2.34 Å, 2 Se at 2.44 Å, 2 Zn at 2.77 Å and 1 Se at 2.92 Å. The host's other largest moves are Zn by 0.52 Å, Se by 0.36 Å, Se by 0.32 Å and Se by 0.32 Å. The largest moments, in μB, are 1.56 on Ru.", "nearest_atoms_Å": ["Ru 0.00 0.00 0.00", "Zn 0.83 -0.83 -2.02", "Se -1.02 -2.21 -0.05", "Se 2.21 1.02 -0.05", "Zn -2.36 -0.62 1.30", "Zn 0.62 2.36 1.30", "Se -0.83 0.83 2.67", "Se 2.20 -2.20 -3.27"]}, "Bader_charges_and_volumes_in_r²SCAN": "Ru +0.07 e and 20.8 Å³", "elastic_dipole_eV": {"r²SCAN": [8.2, 8.2, 9.5, 1.5, -1.5, 1.0], "HSE06": [7.8, 7.8, 9.1, 1.4, -1.4, 1.1], "PBEsol": [7.4, 7.4, 8.1, 1.2, -1.2, 0.3]}, "relaxation_volume_Å3": {"r²SCAN": 21.3, "HSE06": 21.2, "PBEsol": 18.8}}, "hop": {"largest_moves_between_its_ends": "Ru by (1.0, -1.7, 1.0) Å", "barrier_eV": {"r²SCAN": 0.81, "HSE06": 0.76, "PBEsol": 0.78}, "migration_dipole_eV": {"r²SCAN": [3.6, 3.6, 4.9, 1.5, -1.5, 1.0], "HSE06": [3.9, 3.9, 5.1, 1.4, -1.4, 1.1], "PBEsol": [3.6, 3.6, 4.3, 1.2, -1.2, 0.3]}, "migration_volume_Å3": {"r²SCAN": 9.9, "HSE06": 11.1, "PBEsol": 9.5}, "slopes_of_the_barrier": {"meV_per_%_of_biaxial_strain": {"(0 0 1)": {"r²SCAN": -15, "HSE06": -18, "PBEsol": -21}, "(0 1 0), (1 0 0)": {"r²SCAN": -42, "HSE06": -46, "PBEsol": -36}}, "meV_per_%_of_strain_under_uniaxial_stress": {"[1 1 0]": {"r²SCAN": -18, "HSE06": -20, "PBEsol": -13}, "[1 -1 0]": {"r²SCAN": 3, "HSE06": 2, "PBEsol": -8}, "[1 0 -1], [0 1 1]": {"r²SCAN": -36, "HSE06": -37, "PBEsol": -30}, "[0 1 -1], [1 0 1]": {"r²SCAN": -7, "HSE06": -9, "PBEsol": -6}}}, "classical_rates_with_an_assumed_prefactor_of_1e13_per_s": {"at_400_°C": {"log10_of_hops_per_s": {"r²SCAN": 6.9, "HSE06": 7.3, "PBEsol": 7.2}, "factor_at_1_GPa_of_pressure": {"r²SCAN": 0.35, "HSE06": 0.3, "PBEsol": 0.36}, "range_of_the_methods_in_decades": 0.4}}}, "agreement_of_the_methods": "Each of the defect's volumes and slopes has 3 methods. Of the 9 that aren't close to zero, they differ on the sign of 1 (the uniaxial slope for the barrier on [1 -1 0]), and their range is a median 21% of the largest size. ", "series_in_r²SCAN": {"hydrostatic_pressure": {"volume_change_%": [-1.5, 0.0, 1.5], "pressure_GPa": [1.01, 0.0, -0.94], "lowest_form": {"change_in_formation_energy_meV": [72, 0, -68], "mean_distance_from_Ru_to_its_4_nearest_Zn_Å": [2.555, 2.562, 2.569]}, "saddle": {"change_in_formation_energy_meV": [132, 0, -128], "mean_distance_from_Ru_to_its_1_nearest_Zn_Å": [2.334, 2.337, 2.34]}, "barrier_eV": [0.871, 0.811, 0.751]}, "biaxial_strain_on_(0 0 1)_unless_another_is_named": {"strain_%": [-2.0, -1.0, 0.0, 1.0, 2.0], "stress_GPa": [-1.73, -0.84, 0.0, 0.78, 1.52], "volume_change_per_unit_strain": 0.83, "lowest_form": {"change_in_formation_energy_meV": [70, 37, 0, -41, -88], "mean_distance_from_Ru_to_its_4_nearest_Zn_Å": [2.554, 2.559, 2.562, 2.565, 2.57]}, "saddle": {"plane": ["(0 0 1)", "(0 0 1)", null, "(0 1 0)", "(0 1 0)"], "change_in_formation_energy_meV": [100, 51, 0, -84, -173], "mean_distance_from_Ru_to_its_1_nearest_Zn_Å": [2.341, 2.339, 2.337, 2.341, 2.347]}, "barrier_eV": [0.84, 0.826, 0.811, 0.768, 0.725]}, "uniaxial_stress_along_[1 1 0]_unless_another_is_named": {"strain_%": [-1.0, 0.0, 1.0], "stress_GPa": [-0.83, 0.0, 0.8], "volume_change_per_unit_strain": 0.42, "lowest_form": {"change_in_formation_energy_meV": [18, 0, -21], "mean_distance_from_Ru_to_its_4_nearest_Zn_Å": [2.561, 2.562, 2.564]}, "saddle": {"direction": ["[1 -1 0]", null, "[1 0 -1]"], "change_in_formation_energy_meV": [14, 0, -57], "mean_distance_from_Ru_to_its_1_nearest_Zn_Å": [2.339, 2.337, 2.34]}, "barrier_eV": [0.807, 0.811, 0.775]}}, "run_times": ["r²SCAN relaxation and search for lower states of the perfect supercell, in the DFT code (256 atoms): 343 s on 32 vCPUs (Intel Xeon).", "r²SCAN relaxation and search for lower states, in the DFT code (257 atoms): 1,641 s on 32 vCPUs (Intel Xeon Platinum 8375C).", "r²SCAN relaxations and searches for lower states under strain of the perfect supercell, in the DFT code, 6 runs (256 atoms): 743 to 1,732 s each on 32 vCPUs (AMD EPYC 9755, Intel Xeon 6975P-C).", "r²SCAN relaxations and searches for lower states under strain, in the DFT code (257 atoms): 5,133 s on 32 vCPUs (Intel Xeon 6975P-C).", "r²SCAN saddle search and search for lower states, in the DFT code (257 atoms): 5,433 s on 32 vCPUs (AMD EPYC).", "r²SCAN saddle searches and searches for lower states under strain, in the DFT code (257 atoms): 8,587 s on 32 vCPUs (Intel Xeon 6975P-C).", "HSE06 relaxation and search for lower states of the perfect supercell, in the DFT code (256 atoms): 89 s on one H100.", "HSE06 relaxation and search for lower states, in the DFT code (257 atoms): 101 s on one H100.", "HSE06 saddle search and search for lower states, in the DFT code (257 atoms): 198 s on one H100.", "PBEsol relaxation and search for lower states of the perfect supercell, in the DFT code (256 atoms): 365 s on 32 vCPUs (AMD EPYC 9755).", "PBEsol relaxation and search for lower states, in the DFT code (257 atoms): 564 s on 32 vCPUs (AMD EPYC 9755).", "PBEsol saddle search and search for lower states, in the DFT code (257 atoms): 1,141 s on 32 vCPUs (AMD EPYC 9755)."]}